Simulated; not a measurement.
{"formula": "Rb2TlCu2Cl6", "space_group": "P-1", "property": "band gap", "method": {"name": "HSE06, without phonons or spin–orbit coupling", "program": "dft", "known_error": "In our tests HSE06 and r²SCAN disagreed on which magnets are half-metals, as on Co₂MnSi and Co₂FeSi, and we have no test of one spin's gap against measurement."}, "notes": ["HSE06 exaggerates a metal's splitting of the spins, and can make a half-metal of one that really has no such gap, or no moments.", "The calculation keeps the crystal's symmetry, so it could miss a gap that needs orbitals or charges to order, or atoms to pair.", "The remaining notes are on the crystal's structure and ground state.", "r²SCAN binds monovalent Cu in halides too weakly against divalent Cu and the metal, by 0.3 to 0.5 eV for each Cu atom in our tests against measurement. So it makes the real CuCl, CuBr and CuI unstable, and halides with less Cu too stable.", "Without a U, r²SCAN+rVV10 can turn an insulating oxide or halide with moments into a metal.", "r²SCAN+rVV10 can give a metal moments that are too large, or that the real one lacks, and can choose the wrong order."], "caution": "The crystal's structure or ground state is in some doubt; see the notes after the results.", "structure": {"cell": {"a": 7.705, "b": 8.231, "c": 11.289, "alpha": 77.25, "beta": 86.52, "gamma": 64.59}, "sites": [["Rb", "2i", 0.0317, 0.4055, 0.3165], ["Rb", "2i", 0.3128, 0.7958, 0.113], ["Tl", "2i", 0.3087, 0.9271, 0.6911], ["Cu", "2i", 0.1755, 0.2844, 0.0364], ["Cu", "2i", 0.3494, 0.7073, 0.4622], ["Cl", "2i", 0.0564, 0.7879, 0.8858], ["Cl", "2i", 0.0567, 0.7363, 0.4057], ["Cl", "2i", 0.2591, 0.1792, 0.8676], ["Cl", "2i", 0.3538, 0.972, 0.3728], ["Cl", "2i", 0.367, 0.3719, 0.1102], ["Cl", "2i", 0.4179, 0.5098, 0.6439]], "relaxed_in": "r²SCAN+rVV10", "starting_structure": "a guess, made by putting other elements into a known structure and scaling its cell"}, "values": {"band_gap_eV": 0.0, "gap_of_one_spin_eV": 4.89, "sizes_of_the_largest_moments_within_atomic_spheres_μB": {"Cu": 0.41}}, "ground_state": {"method": "r²SCAN+rVV10", "program": "dft", "energy_above_hull_meV_per_atom": 46, "band_gap_eV": 0.0, "band_gap_with_spin_orbit_eV": 0.0, "magnetic_order": "ferromagnetic", "kind_of_order_is_decided_in_this_method": false}, "notes_on_the_results": {"notes": ["The bands touch, cross or nearly do, so any gap is under 0.05 eV.", "The band edges aren't followed once the gap has closed, so how far the bands overlap or have crossed is unknown.", "It is a half-metal in HSE06: the majority spin has a gap of 4.89 eV, with the Fermi level about 1.1 eV above the gap's lower edge.", "In r²SCAN+rVV10 it is a half-metal too.", "The remaining notes are on the crystal's structure and ground state.", "The crystal's relaxation began in space group C2/m with 11 atoms in the primitive cell, and didn't keep that symmetry.", "The magnetic order is undecided, since an order that lay near or below parallel spins in rougher runs has no final run on this structure.", "The ground state's Fermi level lies about 0.2 eV below a gap of about 3.2 eV, with 2 holes between them for every 22 atoms."]}, "run_times": {"this_property": ["HSE06 single point with band energies, 2 runs (22 atoms, 18 k-points, bands at 14 k-points, spin-polarised): 2.3 to 3.1 min each on 32 vCPUs (Intel Xeon).", "PBEsol+U single point, 2 runs (22 atoms, 4 k-points, spin-polarised): 17 to 22 s each on 4 vCPUs (Intel Xeon).", "PBEsol+U search for the lowest filling of the orbitals (22 atoms, 4 k-points, spin-polarised, light settings): 3.8 min on 4 vCPUs (Intel Xeon).", "Together these used 3.2 vCPU-hours."]}}